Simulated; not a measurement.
{"formula": "ScCoRuSn", "space_group": "F-43m", "property": "Mössbauer parameters", "of": {"nucleus": "99Ru"}, "method": {"name": "r²SCAN", "program": "dft", "known_error": "In our tests its isomer shifts missed 11 measured ones by 0.06 mm/s on average, of a range of 1.9."}, "notes": ["The parameters are for atoms at rest. Velocities are for the γ ray of 89.4 keV. The coupling is eQVzz, for the excited level's tabulated quadrupole moment Q of +231 mb (Stone, IAEA, INDC(NDS)-0833, 2021).", "The hyperfine field rests on the calculated magnetic order, leaves out its orbital and dipolar parts, which can be as large, and isn't given as a value. In our tests on two oxides, with parallel spins, it was 0.9 and 2.9 times the measured one.", "The isomer shift is against Ru metal, from the density at the nucleus by a straight line that is fitted to the measured shifts of 11 sites. Four of those are complex ions, which we calculated in salts of our own choice. We haven't compared this nucleus's calculated couplings with measured ones.", "Spin–orbit coupling is left out, which can move the gradients at and beside Sn. In our tests it moved some heavy elements' by next to nothing, and Bi's in Bi₂Se₃ by over half.", "The gradients are those of the magnetic state, whose order, uneven filling of the orbitals or slight distortion can give a site a gradient or an asymmetry that the structure's symmetry forbids.", "The remaining notes are on the crystal's structure and ground state.", "r²SCAN puts the magnetic metals Cr, Fe and Co too low in energy beside many of their compounds, so one that has been made can seem unstable, most of all where that element is among its competing phases.", "r²SCAN can give a metal moments that are too large, or that the real one lacks, and can choose the wrong order."], "caution": "The crystal's structure or ground state is in some doubt; see the notes after the results.", "values": {"sites": {"Ru": {"isomer_shift_mm_per_s": -0.48, "quadrupole_coupling_mm_per_s": 0.06, "Vzz_1e21_V_per_m2": 0.74, "asymmetry": 0, "Vzz_axis": "along ⟨111⟩ (along its bonds to Sc and Sn)", "contact_hyperfine_field_T": null}}}, "structure": {"cell": {"a": 6.293}, "sites": [["Sc", "4a", 0, 0, 0], ["Co", "4c", 0.25, 0.25, 0.25], ["Ru", "4d", 0.75, 0.75, 0.75], ["Sn", "4b", 0.5, 0.5, 0.5]], "relaxed_in": "r²SCAN", "starting_structure": "a calculated one from the Open Quantum Materials Database"}, "ground_state": {"method": "r²SCAN", "program": "dft", "energy_above_hull_meV_per_atom": 63, "magnetic_order": "antiferromagnetic"}, "notes_on_the_results": {"notes": ["At Ru the calculation gives a contact hyperfine field of size 0.2 T.", "By Löwdin's projections, Ru's d orbitals hold 7.68 electrons, and dxy + dx²−y² − (dxz + dyz)/2 − dz² is 0.00, with z along the axis of Vzz. These counts move charge from anions to cations, so they compare only between sites with like neighbours, and to about 0.03 electron. A positive imbalance makes Vzz more positive, but uneven p orbitals, which aren't counted, often outweigh it.", "The structure's symmetry would allow no gradient at Ru, but the magnetic order, or a distortion too slight to be shown, breaks that symmetry.", "The remaining notes are on the crystal's structure and ground state.", "A further run with spin–orbit coupling ended with markedly other moments than the ground state's, which may or may not be the coupling's doing."]}, "run_times": {"this_property": ["r²SCAN single point with electric field gradients, 6 runs (8 atoms, spin-polarised): from 34 s (1,372 k-points) to 2.1 min (2,916 k-points) on 16 vCPUs (AMD EPYC), summing to 6.8 min.", "r²SCAN single point, 2 runs (8 atoms, 1,728 k-points, spin-polarised): 59 to 67 s each on 16 vCPUs (AMD EPYC).", "Together these used 2.4 vCPU-hours."]}}